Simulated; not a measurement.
{"formula": "CaYSc", "space_group": "C2/m", "property": "Bader charges", "method": {"name": "r²SCAN, with Bader's analysis of the density", "program": "our DFT code", "known_error": "In our tests on over 100 crystals, our DFT code's and VASP's mean charges of an element differed by 0.01 e in the median, and by about 0.3 e at most, in perchlorates, where our DFT code's match a calculation with all the electrons."}, "notes": ["A Bader charge is not an oxidation state: in a salt it's usually smaller, and in an alloy it also counts how the atoms share the space.", "Our own script averages the atoms' charges, and gives any maximum of the density on a bond between two like atoms of a non-metal or metalloid to those atoms.", "Electrons between the atoms, as in an electride, count as an atom's unless the density has a maximum there."], "caution": "Some of these results are doubtful; see the notes after them.", "structure": {"cell": {"a": 12.275, "b": 3.688, "c": 9.356, "beta": 111.02}, "sites": [["Ca", "4i", 0.1565, 0, 0.0819], ["Y", "4i", 0.4999, 0, 0.3118], ["Sc", "4i", 0.1967, 0, 0.5922]], "relaxed_in": "r²SCAN", "starting_structure": "a calculated one from the Alexandria database"}, "values": {"mean_charges_e": {"Ca": 1.01, "Y": 0.01, "Sc": null}, "mean_basin_volumes_Å3": {"Ca": 21.0, "Y": 38.2, "Sc": 36.0}, "electrons_outside_the_atoms_per_formula_unit": null}, "ground_state": {"method": "r²SCAN", "program": "our DFT code", "energy_above_hull_meV_per_atom": 98, "magnetic_order": "antiferromagnetic"}, "notes_on_the_results": {"notes": ["The density has maxima away from the nuclei, whose 0.40 electrons per formula unit belong to no atom.", "Some are so faint that a small change of the density could remove them. Sc has −0.63 e with them and about −0.93 without, so its charge is not settled.", "The basins leave out 4% of the cell, where the density is under 0.001 electrons per bohr³ or belongs to no atom.", "The remaining notes are on the crystal's structure and ground state.", "Only some starts reach its moments, and DFT often gives such a metal moments that the real one lacks, so this one's may not be real."]}, "run_times": {"this_property": ["Our DFT code, r²SCAN single point with Bader charges, 2 runs (12 atoms, 270 k-points, spin-polarised): 2.5 to 2.6 min each on 16 vCPUs (AMD EPYC)."]}}